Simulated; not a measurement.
{"formula": "Zn5MnO4(BO3)2", "space_group": "Pmc2_1", "property": "plasma frequency and Fermi velocity", "method": {"name": "r²SCAN+U (U = 1.7 eV on Mn)", "program": "The DFT code and BoltzTraP2 26.3.1", "known_error": "In our tests on 28 metals, its plasma frequencies missed the measured ones by 13% in the median and were mostly too high, most of all in the magnets Fe and FeSn, at 1.7 and 2.6 times the measured."}, "notes": ["BoltzTraP2 interpolated the bands from 306 irreducible k-points. The sums over the Fermi surface are at 300 K, without spin–orbit coupling. The plasma frequency is Drude's, unscreened. All electrons are taken to have one mean free path λ, which isn't calculated. Correlations that make electrons heavier are left out.", "These figures depend on the U, and this method can leave a real Mott insulator metallic.", "These are the figures of the magnetic order that is given, and can change much with that order.", "The remaining notes are on the crystal's structure and ground state.", "r²SCAN+U can choose the wrong magnetic order, or give one to a crystal that really has none."], "caution": "The crystal's structure or ground state is in some doubt; see the notes after the results.", "values": {"plasma_frequency_eV": 0.99, "rms_fermi_velocity_1e5_m_per_s": 1.82, "resistivity_times_mean_free_path_1e-16_ohm_m2": 100, "lowest_plasma_frequency_eV": 0.23, "highest_plasma_frequency_eV": 1.31, "resistivity_times_mean_free_path_along_best_axis_1e-16_ohm_m2": 56.8, "resistivity_times_mean_free_path_along_worst_axis_1e-16_ohm_m2": 878, "spin_polarisation_of_current_percent": 100}, "structure": {"cell": {"a": 3.032, "b": 9.362, "c": 12.264}, "sites": [["Zn", "2a", 0, 0.2423, 0], ["Zn", "2a", 0, 0.2451, 0.2798], ["Zn", "2a", 0, 0.2411, 0.5606], ["Zn", "2b", 0.5, 0.0197, 0.16], ["Zn", "2b", 0.5, 0.229, 0.7749], ["Mn", "2b", 0.5, 0.4939, 0.3971], ["B", "2b", 0.5, 0.0261, 0.418], ["B", "2b", 0.5, 0.4891, 0.1442], ["O", "2a", 0, 0.131, 0.702], ["O", "2a", 0, 0.1555, 0.1371], ["O", "2a", 0, 0.367, 0.4239], ["O", "2a", 0, 0.3761, 0.8669], ["O", "2b", 0.5, 0.0983, 0.5152], ["O", "2b", 0.5, 0.1038, 0.3235], ["O", "2b", 0.5, 0.1231, 0.9186], ["O", "2b", 0.5, 0.3662, 0.6429], ["O", "2b", 0.5, 0.4133, 0.2426], ["O", "2b", 0.5, 0.4157, 0.0454]], "relaxed_in": "r²SCAN+U (U = 1.7 eV on Mn)", "starting_structure": "a calculated one from the Materials Project"}, "ground_state": {"method": "r²SCAN+U", "program": "dft", "energy_above_hull_meV_per_atom": 77, "magnetic_order": "ferromagnetic", "kind_of_order_is_decided_in_this_method": false}, "notes_on_the_results": {"notes": ["The plasma frequency is 1.31 eV along c, 1.09 along a and 0.23 along b, with a root mean square of 0.99.", "The resistivity times λ is 56.8 × 10⁻¹⁶ Ω m² along c, 89.2 along a and 878 along b, with a harmonic mean of 100.", "The mean plasma frequency is 0.99 eV for the majority spin and 0.04 eV for the minority spin, which add in squares. In these sums the two spins have 0.11 and 0.00 states per eV and atom. With one relaxation time, the current's spin polarisation is 100%, in favour of the majority spin.", "The remaining notes are on the crystal's structure and ground state.", "The magnetic order is undecided, since the lowest states are too close to rank with confidence.", "The ground state's Fermi level lies about 1.4 eV below a gap of about 0.4 eV, with 4 holes between them for every 36 atoms.", "The crystal comes out as a metal with its U, which suits insulators: a U favours moments, and an order of charges or orbitals that would open a gap can be missed."]}, "run_times": {"this_property": ["r²SCAN+U single point with band energies, 8 runs (36 atoms, 256 k-points, spin-polarised): from 1.8 min (bands at 50 k-points) to 4.5 min (bands at 160 k-points) on 16 vCPUs (Intel Xeon), summing to 23 min.", "BoltzTraP2, band interpolation and Boltzmann transport, 3 runs (36 atoms, 10 bands): from 2 s (50 irreducible k-points) to 2 s (306 irreducible k-points) on 4 vCPUs (AMD EPYC), summing to 6 s.", "Together these used 6.2 vCPU-hours."]}}